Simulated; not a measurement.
{"material": "Mo₀.₂₅W₀.₇₅Te₂ on HfSe₂", "family": "stacked monolayers of transition-metal dichalcogenides", "design": {"first": "HfSe2", "second": "Mo0.25W0.75Te2"}, "what": "The band offsets of one monolayer on another. The barrier for an electron is the second sheet's conduction edge less the first's, and for a hole the first's valence edge less the second's. Where a sheet's two faces are of different elements, the one named last faces the other sheet. A polar sheet's free structure may be given either way up. No sheet's stability was tested. Structures are Cartesian, in Å.", "method": "Each free sheet is relaxed in r²SCAN+rVV10 within its structure type, after a rough relaxation in PBEsol. Its band edges against the vacuum are HSE06's, with r²SCAN's shift by spin–orbit coupling. A slightly strained common cell, relaxed in r²SCAN+rVV10, adds the dipole that joining makes. It stands for a twisted or incommensurate stack, on which the spacing and binding depend. The sheets' mixing of states and screening of each other are left out, as are excitons, and an alloy is one ordered cell. All is in VASP, without spin polarisation.", "check_against_measurements": {"summary": "Five measured barriers for electrons, all between dichalcogenides of Mo, W or Pt, were missed by 0.07 eV on average, and the difference between two that share a sheet by 0.13 eV, against 0.29 for predicting no change. Three are differences of excitons' energies that neglect their binding, so are probably too small (Baranowski 2017, Catanzaro 2023, Zhao 2024), one is converted from a valence offset (Li 2021, with Goryca 2019's gaps), and the only one from tunnelling spectra was missed by 0.26 eV (Zhang 2025). No polar sheet, no sheet of Zr, Hf or Pd, and no gap or binding energy was checked.", "properties": {"barrier for electrons": {"bar": "missed, with only five measured junctions and four independent changes, where it asks for six of each (their error in a change was 0.13 eV, against 0.29 for predicting none)", "least_change_taken_as_resolved": "0.3 eV"}}, "failed": {"barrier for holes": "an error in a change of 1.12 eV, against a bar of 0.35 and 1.07 for predicting no change, mostly through three doubtful measurements among nine"}}, "warnings": ["The telluride alloy is in its prismatic form. Grown crystals with over about 8% of W are distorted semimetals instead (Rhodes et al., arXiv:1610.02480)."], "caution": "Some of these results are doubtful; see the notes after them.", "first": {"name": "HfSe2", "formula": "HfSe2", "structure_type": "octahedra, like CdI₂", "edges_against_the_facing_vacuum_eV": {"r2SCAN": {"valence": -5.887, "conduction": -4.928}, "HSE06": {"valence": -6.115, "conduction": -4.794}, "HSE06_with_spin_orbit_shift": {"valence": -5.924, "conduction": -4.792}}, "edges_in_this_cell's_zone": ["Γ", "M"], "gap_eV": 1.132, "least_direct_gap_eV": 2.052, "vacuum_rise_from_far_to_facing_side_eV": -0.0, "before_relaxing": {"symbols": ["Se", "Hf", "Se"], "cell": [[3.861, 0.0, 0.0], [-1.9305, 3.343724, 0.0], [0.0, 0.0, 17.046895]], "positions": [[-0.0, 2.229149, 7.0], [0.0, 0.0, 8.523448], [1.9305, 1.114575, 10.046895]]}, "relaxed": {"symbols": ["Se", "Hf", "Se"], "cell": [[3.752469, 0.0, 0.0], [-1.876235, 3.249734, 0.0], [0.0, 0.0, 17.114778]], "positions": [[-0.0, 2.166489, 7.0], [-0.0, 0.0, 8.557389], [1.876235, 1.083245, 10.114778]]}}, "second": {"name": "Mo0.25W0.75Te2", "formula": "MoW3Te8", "structure_type": "trigonal prisms, with the metals ordered in a 2×2 cell", "edges_against_the_facing_vacuum_eV": {"r2SCAN": {"valence": -4.885, "conduction": -3.723}, "HSE06": {"valence": -5.062, "conduction": -3.582}, "HSE06_with_spin_orbit_shift": {"valence": -4.825, "conduction": -3.601}}, "edges_in_this_cell's_zone": ["K", "K"], "gap_eV": 1.223, "least_direct_gap_eV": 1.223, "vacuum_rise_from_far_to_facing_side_eV": -0.0, "before_relaxing": {"symbols": ["Te", "Mo", "Te", "Te", "W", "Te", "Te", "W", "Te", "Te", "W", "Te"], "cell": [[7.1788, 0.0, 0.0], [-3.5894, 6.217023, 0.0], [0.0, 0.0, 17.58497]], "positions": [[0.0, 2.072341, 7.0], [0.0, 0.0, 8.792485], [0.0, 2.072341, 10.58497], [-1.7947, 5.180853, 7.0], [-1.7947, 3.108512, 8.792485], [-1.7947, 5.180853, 10.58497], [3.5894, 2.072341, 7.0], [3.5894, 0.0, 8.792485], [3.5894, 2.072341, 10.58497], [1.7947, 5.180853, 7.0], [1.7947, 3.108512, 8.792485], [1.7947, 5.180853, 10.58497]]}, "relaxed": {"symbols": ["Te", "Mo", "Te", "Te", "W", "Te", "Te", "W", "Te", "Te", "W", "Te"], "cell": [[7.085691, 0.0, 0.0], [-3.542846, 6.136389, 0.0], [0.0, 0.0, 17.596653]], "positions": [[-0.0, 2.044153, 7.0], [-0.0, 0.0, 8.798326], [-0.0, 2.044153, 10.596653], [-1.772557, 5.114312, 7.0], [-1.767593, 3.070406, 8.798326], [-1.772557, 5.114312, 10.596653], [3.542846, 2.045463, 7.002985], [-0.0, 6.131966, 8.798326], [3.542846, 2.045463, 10.593668], [1.772557, 5.114312, 7.0], [1.767593, 3.070406, 8.798326], [1.772557, 5.114312, 10.596653]]}}, "alignment": "type II, with electrons in HfSe₂ and holes in Mo₀.₂₅W₀.₇₅Te₂, 0.17 eV apart", "barriers_from_first_into_second_eV": {"electron": 1.056, "hole": -0.965}, "stack": {"principal_strains": [[0.024, 0.024], [-0.0224, -0.0224]], "spacing_A": 3.668, "rigid_binding_meV_per_A2": 15.58, "rise_of_second_sheet_by_the_dipole_eV": -0.135, "before_relaxing": {"symbols": ["Se", "Hf", "Se", "Se", "Hf", "Se", "Se", "Hf", "Se", "Se", "Hf", "Se", "Se", "Hf", "Se", "Se", "Hf", "Se", "Se", "Hf", "Se", "Se", "Hf", "Se", "Se", "Hf", "Se", "Se", "Hf", "Se", "Se", "Hf", "Se", "Se", "Hf", "Se", "Se", "Hf", "Se", "Te", "Mo", "Te", "Te", "W", "Te", "Te", "W", "Te", "Te", "W", "Te", "Te", "Mo", "Te", "Te", "W", "Te", "Te", "W", "Te", "Te", "W", "Te", "Te", "Mo", "Te", "Te", "W", "Te", "Te", "W", "Te", "Te", "W", "Te", "Te", "Mo", "Te", "Te", "W", "Te", "Te", "W", "Te", "Te", "W", "Te"], "cell": [[13.854268, 0.0, 0.0], [-6.927135, 11.998146, 0.0], [0.0, 0.0, 24.140431]], "positions": [[-1.598571, 9.536988, 7.0], [-3.19714, 11.075212, 8.557389], [-3.729996, 8.921698, 10.114778], [2.131425, 8.614054, 7.0], [0.532855, 10.152278, 8.557389], [-1e-06, 7.998763, 10.114778], [5.86142, 7.691119, 7.0], [4.262851, 9.229343, 8.557389], [3.729994, 7.075829, 10.114778], [9.591415, 6.768185, 7.0], [7.992846, 8.306409, 8.557389], [7.45999, 6.152895, 10.114778], [-0.532857, 5.845251, 7.0], [-2.131427, 7.383475, 8.557389], [-2.664283, 5.22996, 10.114778], [3.197138, 4.922316, 7.0], [1.598569, 6.46054, 8.557389], [1.065712, 4.307026, 10.114778], [6.927133, 3.999382, 7.0], [5.328564, 5.537606, 8.557389], [4.795708, 3.384092, 10.114778], [10.657128, 3.076448, 7.0], [9.058559, 4.614672, 8.557389], [8.525703, 2.461157, 10.114778], [0.532856, 2.153513, 7.0], [-1.065713, 3.691737, 8.557389], [12.255698, 1.538223, 10.114778], [4.262851, 1.230579, 7.0], [2.664282, 2.768803, 8.557389], [2.131426, 0.615289, 10.114778], [7.992846, 0.307645, 7.0], [6.394277, 1.845869, 8.557389], [-1.065714, 11.690501, 10.114778], [4.795707, 11.382857, 7.0], [10.124273, 0.922934, 8.557389], [2.664281, 10.767566, 10.114778], [-5.328566, 10.459922, 7.0], [0.0, 0.0, 8.557389], [6.394276, 9.844632, 10.114778], [-1.422893, 5.169868, 17.140431], [-3.153568, 6.169073, 15.342105], [-1.422893, 5.169868, 13.543778], [2.042891, 5.169868, 17.140431], [0.31, 6.164749, 15.342105], [2.042891, 5.169868, 13.543778], [10.7007, 2.16969, 17.137446], [2.038038, 3.171698, 15.342105], [10.7007, 2.16969, 13.546763], [0.309999, 2.16841, 17.140431], [-1.41804, 3.171698, 15.342105], [0.309999, 2.16841, 13.543778], [5.504241, 5.169868, 17.140431], [3.773566, 6.169073, 15.342105], [5.504241, 5.169868, 13.543778], [8.970025, 5.169868, 17.140431], [7.237134, 6.164749, 15.342105], [8.970025, 5.169868, 13.543778], [3.773566, 2.16969, 17.137446], [8.965172, 3.171698, 15.342105], [3.773566, 2.16969, 13.546763], [7.237133, 2.16841, 17.140431], [5.509094, 3.171698, 15.342105], [7.237133, 2.16841, 13.543778], [-4.886461, 11.168941, 17.140431], [0.31, 0.17, 15.342105], [-4.886461, 11.168941, 13.543778], [-1.420676, 11.168941, 17.140431], [-3.153568, 12.163823, 15.342105], [-1.420676, 11.168941, 13.543778], [7.237133, 8.168764, 17.137446], [-1.425529, 9.170771, 15.342105], [7.237133, 8.168764, 13.546763], [-3.153568, 8.167484, 17.140431], [-4.881607, 9.170771, 15.342105], [-3.153568, 8.167484, 13.543778], [2.040673, 11.168941, 17.140431], [7.237134, 0.17, 15.342105], [2.040673, 11.168941, 13.543778], [5.506458, 11.168941, 17.140431], [3.773566, 12.163823, 15.342105], [5.506458, 11.168941, 13.543778], [0.309999, 8.168764, 17.137446], [5.501605, 9.170771, 15.342105], [0.309999, 8.168764, 13.546763], [3.773566, 8.167484, 17.140431], [2.045527, 9.170771, 15.342105], [3.773566, 8.167484, 13.543778]]}, "relaxed": {"symbols": ["Se", "Hf", "Se", "Se", "Hf", "Se", "Se", "Hf", "Se", "Se", "Hf", "Se", "Se", "Hf", "Se", "Se", "Hf", "Se", "Se", "Hf", "Se", "Se", "Hf", "Se", "Se", "Hf", "Se", "Se", "Hf", "Se", "Se", "Hf", "Se", "Se", "Hf", "Se", "Se", "Hf", "Se", "Te", "Mo", "Te", "Te", "W", "Te", "Te", "W", "Te", "Te", "W", "Te", "Te", "Mo", "Te", "Te", "W", "Te", "Te", "W", "Te", "Te", "W", "Te", "Te", "Mo", "Te", "Te", "W", "Te", "Te", "W", "Te", "Te", "W", "Te", "Te", "Mo", "Te", "Te", "W", "Te", "Te", "W", "Te", "Te", "W", "Te"], "cell": [[13.854268, 0.0, 0.0], [-6.927135, 11.998146, 0.0], [0.0, 0.0, 24.367129]], "positions": [[-1.599646, 9.537749, 7.00076], [-3.198444, 11.076086, 8.517338], [-3.732869, 8.927891, 10.032953], [2.133067, 8.613641, 7.000763], [0.533497, 10.153182, 8.514429], [-0.003378, 7.997245, 10.024925], [5.862338, 7.690811, 7.0], [4.265902, 9.230149, 8.517623], [3.72918, 7.069217, 10.035075], [9.590202, 6.768941, 7.000016], [7.99324, 8.306022, 8.518799], [7.458769, 6.153621, 10.043007], [-0.533009, 5.843004, 7.000709], [-2.131403, 7.381543, 8.516034], [-2.668381, 5.231806, 10.037103], [3.197133, 4.920151, 7.000146], [1.600723, 6.459738, 8.516704], [1.062068, 4.304744, 10.038539], [6.928494, 4.000036, 7.000525], [5.329809, 5.537774, 8.518765], [4.799086, 3.384398, 10.041417], [10.658692, 3.076367, 7.000257], [9.058851, 4.614508, 8.518913], [8.531977, 2.462966, 10.039019], [0.532236, 2.153507, 7.001124], [-1.064944, 3.690443, 8.519915], [12.257922, 1.536565, 10.042804], [4.263293, 1.232414, 7.000149], [2.664486, 2.769015, 8.520007], [2.132409, 0.619794, 10.041077], [7.996308, 0.309153, 7.00013], [6.394078, 1.847647, 8.51756], [-1.060491, 11.695304, 10.027596], [4.799134, 11.382266, 7.001051], [10.125586, 0.924459, 8.518658], [2.670087, 10.763221, 10.029688], [-5.328183, 10.462635, 7.000927], [0.000705, 0.000617, 8.521356], [6.396065, 9.84347, 10.041337], [-1.424209, 5.168623, 17.364465], [-3.152193, 6.165227, 15.534921], [-1.418238, 5.17074, 13.703442], [2.046552, 5.170011, 17.363051], [0.31053, 6.163407, 15.53697], [2.049869, 5.176029, 13.703889], [10.699891, 2.170582, 17.358592], [2.03626, 3.171959, 15.530837], [10.696556, 2.171155, 13.702641], [0.309799, 2.16626, 17.361045], [-1.419502, 3.170628, 15.530826], [0.311105, 2.166871, 13.696534], [5.503538, 5.170724, 17.362961], [3.776835, 6.171537, 15.534023], [5.502661, 5.172892, 13.696821], [8.970897, 5.17023, 17.361936], [7.235859, 6.163784, 15.530816], [8.973084, 5.168657, 13.698633], [3.77225, 2.170193, 17.359052], [8.960687, 3.171122, 15.531822], [3.771349, 2.166883, 13.703369], [7.2356, 2.168652, 17.364142], [5.50526, 3.172825, 15.531939], [7.229853, 2.164774, 13.702852], [-4.889527, 11.168938, 17.363319], [0.31047, 0.169947, 15.530265], [-4.888041, 11.163369, 13.70067], [-1.420871, 11.170665, 17.366507], [3.768882, 0.164802, 15.534698], [-1.422186, 11.164543, 13.714864], [7.236525, 8.167672, 17.358797], [-1.428578, 9.168222, 15.540972], [7.238255, 8.167351, 13.701819], [-3.155712, 8.163381, 17.365874], [-4.883072, 9.167863, 15.53336], [-3.14925, 8.158871, 13.708865], [2.039666, 11.171743, 17.367129], [7.234218, 0.171811, 15.539529], [2.032062, 11.173253, 13.712432], [5.508787, 11.17078, 17.361652], [10.698231, 0.167247, 15.533527], [5.505058, 11.172772, 13.700086], [0.310333, 8.16778, 17.364309], [5.501654, 9.172021, 15.532491], [0.312726, 8.171146, 13.721288], [3.775801, 8.165786, 17.365199], [2.046124, 9.172938, 15.540345], [3.773441, 8.172742, 13.706201]]}}, "notes_on_the_results": {"warnings": ["Whatever its alignment is said to be, the junction has next to no gap, by HSE06's or r²SCAN's edges or at the k-points of the strained stack. Electrons can then cross between the sheets, which the stack's coarse k-mesh counts badly, so the dipole, the barriers and the type of alignment are unreliable."]}, "run_times": ["r²SCAN+rVV10 relaxation of a free sheet in VASP, on 9×9 k-points (3 atoms): 416 s on 16 vCPUs (AMD EPYC).", "r²SCAN and HSE06 bands of a free sheet in VASP, on 12×12 k-points (3 atoms): 106 s on 16 vCPUs (Intel Xeon).", "r²SCAN bands of a free sheet with spin–orbit coupling in VASP, on 24×24 k-points (3 atoms): 241 s on 16 vCPUs (AMD EPYC).", "r²SCAN+rVV10 relaxation of a free sheet in VASP, on 5×5 k-points (12 atoms): 1,601 s on 16 vCPUs (AMD EPYC).", "r²SCAN and HSE06 bands of a free sheet in VASP, on 6×6 k-points (12 atoms): 385 s on 60 vCPUs (Intel Xeon).", "r²SCAN bands of a free sheet with spin–orbit coupling in VASP, on 6×6 k-points (12 atoms): 180 s on 60 vCPUs (Intel Xeon).", "r²SCAN+rVV10 search for the stack's spacing in VASP, on 2×2 k-points (87 atoms): 2,380 s on 60 vCPUs (AMD EPYC).", "r²SCAN+rVV10 relaxation of the stack in VASP, on 2×2 k-points (87 atoms): 3,060 s on 60 vCPUs (AMD EPYC).", "r²SCAN+rVV10 energy and dipole of the stack in VASP, on 2×2 k-points (87 atoms): 1,238 s on 60 vCPUs (AMD EPYC).", "r²SCAN+rVV10 energy and dipole of the stack's lower sheet in VASP, on 2×2 k-points (39 atoms): 783 s on 60 vCPUs (AMD EPYC).", "r²SCAN+rVV10 energy and dipole of the stack's upper sheet in VASP, on 2×2 k-points (48 atoms): 680 s on 60 vCPUs (AMD EPYC)."]}